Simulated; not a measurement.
{"material": "amorphous SiO₂/largely crystalline HfO₂ with an oxide layer of 75% Gd and 25% Li", "family": "dipole layers between amorphous silica and largely crystalline hafnia", "design": {"dopant": "Gd", "codopant": "Li", "share": 25}, "added_cations_1e14_per_cm2": {"Gd": 5.44, "Li": 1.81}, "method": "Learned potentials made this structure. NEP89 quenched the two films, and PET-MAD relaxed them, and then, with every mass set to 25 u, melted the middle of the stack at 5000 K, held it at 3200 K for 4.5 ps, cooled it to 1400 K in 9 ps and then to 100 K, and relaxed it. r²SCAN in VASP at 420 eV (PAW, Γ point, dipole correction) then relaxed it for up to 12 steps, towards 0.12 eV/Å. Atoms tagged 0 stayed where the potentials put them, and those tagged 2 moved as one body. A threshold shift is the vacuum step of a blank, which is the same stack with a layer of HfO₂, less this stack's. The learned potential is poor for open 4f shells, so it melted Y in place of Gd, and only the DFT relaxation tells the two apart. There Gd is trivalent, with its 4f electrons held in the core, so their levels are left out of the gap. Our DFT code has no PAW file of Eu, Gd or Yb with 4f in the core, so VASP calculated these cells. The undoped ones are our DFT code's.", "check_against_measurements": "This method missed its check: for six elements, differences between mean shifts were 0.32 V off, where 0.25 was allowed and predicting no change gives 0.44. That supports a large change's direction, and not its size. The other quantities are unchecked. Measured with Gd alone, in other stacks: about −0.35 V from a cap of unknown dose, though +0.11 V without the gate's silicon overlayer (Caraveo-Frescas et al., Applied Physics Letters, 2012). No measured shift was compared for Li.", "limits": "There is no silicon channel, gate metal or fixed charge, and the layer was put at the interface by hand. The potentials have no explicit long-range electrostatics. PET-MAD's energies favour large dipoles more than r²SCAN's do, so it probably exaggerates differences between layers. The slab's free faces can set its gap. The melt's height is fixed by an assumed volume for each oxide, which the added thickness mostly repeats.", "note": "This is one small glass. Its step scatters from glass to glass by 0.6 to 1.2 V, depending on the layer, so only the mean of many is a prediction. A state's shares are of its weight inside VASP's PAW spheres, and another division would give other shares.", "zero_of_the_shifts": "The blank only adds HfO₂ to HfO₂, which should shift nothing, yet its vacuum step lies 0.26 ± 0.05 V from that of the stack with no layer, for an unknown cause. So the zero of these shifts is unsure by about that much, and those from the blank were mostly more negative than the measured ones.", "threshold_shift_of_all_cells_V": {"mean": -0.629, "standard_error": 0.085, "cells": 126, "mean_from_the_stack_with_no_layer": -0.366}, "r2SCAN": {"vacuum_step_hafnia_less_silica_eV": -1.321, "slab_gap_eV": 4.189, "highest_filled_state_shares": {"Si": 0.01, "O": 0.94, "Hf": 0.02, "Gd": 0.03, "Li": 0.0}, "lowest_empty_state_shares": {"Si": 0.0, "O": 0.15, "Hf": 0.85, "Gd": 0.0, "Li": 0.0}, "threshold_shift_V": 0.055, "largest_force_left_eV_per_angstrom": 0.165, "dopants": {"Gd": {"effective_coordination_number": 4.73, "oxygen_bond_angstrom": 2.26, "share_of_its_oxygens_on_Si": 0.46, "share_of_its_oxygens_on_Hf": 0.67}, "Li": {"effective_coordination_number": 4.09, "oxygen_bond_angstrom": 1.995, "share_of_its_oxygens_on_Si": 0.44, "share_of_its_oxygens_on_Hf": 0.56}}, "Si_O_Si_bridges": 42, "oxygens_on_one_Si": 12, "O_O_bonds": 0}, "structure_from_the_learned_potentials": {"cell_angstrom": [10.5, 10.5, 29.0], "elements": "Si O Si O O O O O O Si O O Si O O O Si O O O Si O O O Si O O O O O Si O Si Si Si Si Si Si O O O O O Si Si O O O Si O O Si O Si Si O O Si O Si O O O O Si O O O O O Si O O O O Hf O O O O Hf O O Hf O Hf Hf O O O O O Hf O Hf O Hf O Hf Hf Hf O Hf O Hf O Hf O Hf O O Hf O O Hf O Hf O O O O O O Hf Hf Hf Hf O O O O Hf O O O O O O O O O Hf O O O Gd O O Li Gd Gd O O O O O Gd Gd O Li Gd O", "tags": "110101100111101110000000111110101111000111001001001010011001101110010001122221121222121211112112111212122211222112112211121112211222222211112212111111111111111111", "positions_angstrom": [[9.163, 5.179, 13.842], [0.539, 0.315, 13.621], [9.562, 9.841, 6.62], [6.1, 7.314, 13.418], [8.583, 8.67, 6.012], [1.058, 3.249, 9.818], [4.072, 0.669, 12.912], [3.155, 3.699, 8.175], [9.185, 4.072, 5.915], [4.909, 4.231, 10.872], [3.733, 9.954, 10.464], [10.174, 2.29, 15.588], [8.012, 7.508, 9.691], [2.905, 9.26, 7.908], [2.616, 7.63, 9.955], [5.313, 3.192, 9.695], [2.615, 9.16, 9.529], [1.441, 1.63, 7.611], [7.373, 2.01, 6.095], [2.531, 6.176, 7.625], [7.741, 3.559, 6.546], [5.068, 5.57, 7.905], [2.299, 7.861, 5.684], [6.284, 1.317, 8.366], [8.666, 2.446, 14.911], [0.01, 2.564, 12.114], [9.384, 8.38, 9.861], [4.475, 3.376, 12.203], [8.077, 9.139, 13.151], [8.574, 0.166, 7.637], [6.828, 8.365, 12.485], [7.752, 3.458, 8.202], [4.236, 9.768, 12.008], [6.772, 2.69, 9.226], [3.472, 2.148, 12.648], [10.055, 1.124, 12.655], [7.122, 0.737, 7.11], [2.515, 6.272, 6.007], [0.587, 4.054, 7.63], [9.623, 0.111, 11.421], [7.449, 1.968, 15.867], [3.768, 5.209, 10.149], [2.121, 0.061, 5.707], [1.067, 1.28, 6.042], [7.773, 4.793, 10.98], [4.037, 5.784, 5.53], [10.129, 0.573, 5.707], [1.142, 9.791, 9.934], [3.575, 5.255, 8.459], [0.416, 9.106, 7.132], [2.396, 6.456, 13.952], [7.108, 8.424, 6.711], [0.37, 8.276, 12.037], [5.492, 5.781, 6.344], [1.964, 9.177, 6.582], [7.098, 7.835, 10.97], [8.673, 1.49, 13.522], [1.657, 3.068, 8.347], [7.347, 8.009, 8.27], [1.316, 3.168, 11.384], [8.217, 5.869, 9.795], [6.373, 9.893, 6.552], [6.192, 5.107, 11.31], [2.452, 2.002, 11.42], [10.385, 9.254, 10.805], [0.985, 2.749, 5.333], [1.237, 5.369, 5.459], [7.696, 3.157, 10.56], [6.233, 7.219, 6.078], [6.572, 4.59, 6.018], [0.334, 4.105, 6.03], [8.755, 5.05, 12.232], [3.56, 8.488, 12.721], [2.255, 8.191, 21.847], [0.492, 3.258, 23.662], [4.004, 7.077, 22.134], [5.749, 5.671, 21.648], [0.499, 1.708, 20.094], [7.436, 4.372, 19.576], [7.508, 0.451, 23.599], [7.314, 8.184, 18.104], [4.0, 3.262, 23.66], [0.498, 0.449, 23.605], [3.997, 1.826, 22.135], [4.016, 4.893, 15.375], [0.504, 7.074, 22.14], [9.179, 5.594, 19.318], [7.496, 3.26, 23.658], [7.307, 9.249, 16.504], [6.095, 1.362, 17.92], [0.422, 6.879, 19.997], [2.655, 9.407, 18.459], [9.246, 4.41, 23.235], [8.285, 3.986, 14.546], [5.641, 5.384, 19.328], [2.242, 0.414, 21.65], [0.244, 3.148, 17.485], [9.019, 4.332, 17.611], [5.848, 0.402, 19.595], [2.246, 4.409, 23.235], [2.077, 0.559, 19.409], [5.748, 2.942, 21.84], [3.955, 3.576, 16.856], [3.996, 5.701, 23.601], [0.494, 1.824, 22.133], [4.01, 8.51, 23.662], [9.296, 0.625, 19.561], [9.174, 7.245, 18.037], [5.749, 4.411, 23.229], [7.503, 8.51, 23.66], [5.754, 8.194, 21.838], [2.07, 4.545, 14.398], [0.165, 4.706, 14.192], [9.247, 5.67, 21.654], [2.186, 5.656, 19.499], [5.766, 6.763, 17.874], [9.257, 9.662, 23.231], [9.257, 8.192, 21.846], [4.329, 8.665, 16.125], [1.855, 3.858, 16.404], [5.458, 9.199, 18.73], [0.508, 8.507, 23.667], [5.817, 4.06, 17.621], [4.007, 8.008, 17.976], [7.466, 2.947, 18.052], [7.499, 1.826, 22.129], [5.756, 9.659, 23.23], [7.538, 6.882, 19.976], [7.475, 1.717, 20.005], [5.751, 0.417, 21.648], [7.495, 5.703, 23.607], [7.504, 7.077, 22.134], [4.0, 0.451, 23.603], [2.245, 2.938, 21.85], [9.252, 0.417, 21.644], [2.24, 5.666, 21.652], [3.978, 1.242, 19.921], [9.089, 6.692, 14.343], [4.013, 6.811, 19.946], [2.327, 6.782, 17.817], [0.498, 5.699, 23.612], [2.255, 9.66, 23.235], [0.598, 4.452, 19.071], [9.246, 2.944, 21.842], [1.796, 4.545, 12.096], [5.861, 0.312, 16.082], [7.889, 9.65, 19.413], [2.624, 2.578, 13.963], [7.554, 0.296, 12.389], [4.367, 7.123, 14.571], [2.102, 6.843, 11.817], [9.22, 1.801, 18.002], [0.212, 9.739, 19.286], [0.705, 9.358, 15.88], [3.997, 1.708, 16.169], [5.871, 9.698, 12.134], [9.941, 8.635, 14.108], [1.662, 0.898, 15.486], [1.551, 1.516, 17.703], [9.44, 8.377, 19.985], [0.697, 8.296, 17.726], [3.697, 4.418, 18.88]]}, "structure_after_r2SCAN": {"cell_angstrom": [10.5, 10.5, 29.0], "elements": "Si O Si O O O O O O Si O O Si O O O Si O O O Si O O O Si O O O O O Si O Si Si Si Si Si Si O O O O O Si Si O O O Si O O Si O Si Si O O Si O Si O O O O Si O O O O O Si O O O O Hf O O O O Hf O O Hf O Hf Hf O O O O O Hf O Hf O Hf O Hf Hf Hf O Hf O Hf O Hf O Hf O O Hf O O Hf O Hf O O O O O O Hf Hf Hf Hf O O O O Hf O O O O O O O O O Hf O O O Gd O O Li Gd Gd O O O O O Gd Gd O Li Gd O", "tags": "110101100111101110000000111110101111000111001001001010011001101110010001122221121222121211112112111212122211222112112211121112211222222211112212111111111111111111", "positions_angstrom": [[8.97, 4.989, 13.818], [0.346, 0.111, 13.47], [9.562, 9.841, 6.62], [5.943, 7.091, 13.338], [8.583, 8.67, 6.012], [1.035, 3.232, 9.802], [4.005, 0.535, 12.918], [3.155, 3.699, 8.175], [9.185, 4.072, 5.915], [4.848, 4.131, 10.875], [3.676, 9.888, 10.467], [9.808, 2.033, 15.418], [7.962, 7.397, 9.652], [2.905, 9.26, 7.908], [2.644, 7.546, 9.894], [5.286, 3.162, 9.658], [2.596, 9.085, 9.51], [1.441, 1.63, 7.611], [7.373, 2.01, 6.095], [2.531, 6.176, 7.625], [7.741, 3.559, 6.546], [5.068, 5.57, 7.905], [2.299, 7.861, 5.684], [6.284, 1.317, 8.366], [8.338, 2.216, 14.699], [-0.132, 2.353, 11.981], [9.383, 8.178, 9.763], [4.37, 3.225, 12.157], [7.934, 8.95, 13.127], [8.574, 0.166, 7.637], [6.697, 8.165, 12.457], [7.752, 3.458, 8.202], [4.123, 9.621, 12.011], [6.755, 2.675, 9.206], [3.361, 1.995, 12.606], [9.864, 0.926, 12.515], [7.122, 0.737, 7.11], [2.515, 6.272, 6.007], [0.587, 4.054, 7.63], [9.476, -0.111, 11.284], [7.088, 1.714, 15.603], [3.728, 5.153, 10.167], [2.121, 0.061, 5.707], [1.067, 1.28, 6.042], [7.709, 4.706, 10.958], [4.037, 5.784, 5.53], [10.129, 0.573, 5.707], [1.102, 9.677, 9.891], [3.575, 5.255, 8.459], [0.416, 9.106, 7.132], [2.31, 6.213, 13.92], [7.108, 8.424, 6.711], [0.325, 8.078, 11.913], [5.492, 5.781, 6.344], [1.964, 9.177, 6.582], [7.05, 7.733, 10.929], [8.44, 1.297, 13.295], [1.657, 3.068, 8.347], [7.347, 8.009, 8.27], [1.209, 2.984, 11.356], [8.11, 5.758, 9.74], [6.373, 9.893, 6.552], [6.133, 4.984, 11.349], [2.354, 1.821, 11.364], [10.338, 9.081, 10.705], [0.985, 2.749, 5.333], [1.237, 5.369, 5.459], [7.662, 3.078, 10.549], [6.233, 7.219, 6.078], [6.572, 4.59, 6.018], [0.334, 4.105, 6.03], [8.714, 5.0, 12.175], [3.409, 8.355, 12.692], [1.758, 7.754, 21.595], [-0.005, 2.82, 23.41], [3.507, 6.64, 21.882], [5.253, 5.234, 21.396], [-0.002, 1.298, 19.867], [7.026, 3.953, 19.377], [7.011, 0.014, 23.347], [6.803, 7.775, 17.914], [3.503, 2.824, 23.409], [0.002, 0.012, 23.353], [3.501, 1.389, 21.884], [3.729, 4.51, 15.363], [0.007, 6.637, 21.889], [8.722, 5.172, 19.093], [6.999, 2.823, 23.406], [6.765, 8.822, 16.315], [5.738, 0.892, 17.637], [-0.037, 6.474, 19.772], [2.178, 8.99, 18.329], [8.75, 3.973, 22.984], [7.997, 3.769, 14.335], [5.244, 5.01, 19.139], [1.746, -0.023, 21.399], [-0.177, 2.76, 17.307], [8.578, 3.926, 17.406], [5.361, 0.012, 19.335], [1.749, 3.972, 22.984], [1.59, 0.146, 19.22], [5.251, 2.505, 21.589], [3.535, 3.156, 16.785], [3.5, 5.264, 23.35], [-0.003, 1.387, 21.882], [3.514, 8.072, 23.41], [8.811, 0.209, 19.329], [8.661, 6.846, 17.888], [5.252, 3.974, 22.978], [7.007, 8.073, 23.408], [5.258, 7.757, 21.587], [1.852, 4.319, 14.34], [-0.056, 4.49, 14.216], [8.75, 5.233, 21.403], [1.736, 5.246, 19.276], [5.264, 6.349, 17.606], [8.76, 9.225, 22.979], [8.761, 7.755, 21.595], [3.909, 8.375, 16.031], [1.509, 3.463, 16.296], [4.996, 8.72, 18.696], [0.012, 8.07, 23.416], [5.385, 3.628, 17.523], [3.54, 7.641, 17.837], [7.046, 2.535, 17.851], [7.002, 1.389, 21.878], [5.26, 9.222, 22.979], [6.947, 6.421, 19.734], [6.994, 1.302, 19.768], [5.255, -0.02, 21.396], [6.998, 5.266, 23.356], [7.007, 6.64, 21.883], [3.504, 0.014, 23.352], [1.748, 2.501, 21.598], [8.756, -0.02, 21.392], [1.744, 5.229, 21.4], [3.507, 0.846, 19.677], [8.872, 6.474, 14.398], [3.54, 6.401, 19.732], [1.901, 6.374, 17.606], [0.001, 5.262, 23.36], [1.759, 9.223, 22.984], [0.13, 4.077, 18.867], [8.749, 2.507, 21.59], [1.669, 4.331, 12.131], [5.497, -0.012, 15.684], [7.436, 9.239, 19.167], [2.454, 2.392, 13.881], [7.429, 0.053, 12.202], [4.31, 6.723, 14.664], [2.092, 6.662, 11.747], [8.792, 1.402, 17.783], [-0.26, 9.352, 19.056], [0.416, 9.089, 15.753], [3.601, 1.297, 16.058], [5.747, 9.507, 12.143], [9.839, 8.365, 13.951], [1.432, 0.605, 15.378], [1.138, 1.166, 17.56], [8.988, 7.978, 19.734], [0.231, 7.861, 17.506], [3.24, 4.003, 18.725]]}, "run_times": ["melt and quench of 2 cells with the learned potential PET-MAD, 64 runs (162 atoms): 2,185 to 7,418 s each on 4 vCPUs (AMD EPYC, Intel Xeon).", "r²SCAN relaxation in VASP, 126 runs (162 atoms): 1,263 to 5,955 s each on 16 vCPUs (AMD EPYC, Intel Xeon).", "HSE06 single point in VASP, 4 runs (162 atoms): 1,555 to 2,656 s each on 16 vCPUs (AMD EPYC)."]}